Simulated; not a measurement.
{"formula": "Ba3GaSn2O9", "space_group": "P-3m1", "property": "Bader charges", "method": {"name": "r²SCAN, with Bader's analysis of the density", "program": "our DFT code", "known_error": "In our tests on over 100 crystals, our DFT code's and VASP's mean charges of an element differed by 0.01 e in the median, and by about 0.3 e at most, in perchlorates, where our DFT code's match a calculation with all the electrons."}, "notes": ["Sites are numbered by element in the order of the structure's list, and are given only where an element's atoms differ by 0.05 e or more.", "A Bader charge is not an oxidation state: in a salt it's usually smaller, and in an alloy it also counts how the atoms share the space.", "Our own script averages the atoms' charges, and gives any maximum of the density on a bond between two like atoms of a non-metal or metalloid to those atoms.", "Electrons between the atoms, as in an electride, count as an atom's unless the density has a maximum there.", "The values leave out spin–orbit coupling.", "The remaining notes are on the crystal's structure and ground state.", "r²SCAN can give a metal moments that are too large, or that the real one lacks, and can choose the wrong order."], "caution": "The crystal's structure or ground state is in some doubt; see the notes after the results.", "values": {"mean_charges_e": {"Ba": 1.58, "Ga": 2.03, "Sn": 2.57, "O": -1.32}, "charges_of_unlike_sites_e": {"O1": -1.36, "O2": -1.3}, "mean_basin_volumes_Å3": {"Ba": 21.3, "Ga": 7.0, "Sn": 9.5, "O": 12.9}}, "structure": {"cell": {"a": 5.784, "c": 7.102}, "sites": [["Ba", "1a", 0, 0, 0], ["Ba", "2d", "1/3", "2/3", 0.3375], ["Ga", "1b", 0, 0, 0.5], ["Sn", "2d", "1/3", "2/3", 0.8294], ["O", "3e", 0.5, 0, 0], ["O", "6i", 0.1639, 0.8361, 0.6633]], "relaxed_in": "r²SCAN", "starting_structure": "a calculated one from the Alexandria database"}, "ground_state": {"method": "r²SCAN", "program": "our DFT code", "energy_above_hull_meV_per_atom": 78, "magnetic_order": "ferromagnetic", "kind_of_order_is_decided_in_this_method": false}, "notes_on_the_results": {"notes": ["The remaining notes are on the crystal's structure and ground state.", "The magnetic order is undecided, since a rougher run with opposed spins, which are slight within the atomic spheres, ended near or below parallel spins and wasn't followed up.", "The ground state's Fermi level lies about 0.2 eV below a gap of about 1.9 eV, with 1 hole between them for every 15 atoms. The crystal's carriers and moments are those of holes in its anions' p bands. A functional without exact exchange spreads such holes too far, and so can a hybrid on the same symmetric structure. A real crystal would probably trap them, on single anions or in bonds between two, and not be a magnetic metal."]}, "run_times": {"this_property": ["Our DFT code, r²SCAN single point with Bader charges (15 atoms, 525 k-points, spin-polarised): 32 s on 16 vCPUs (AMD EPYC)."]}}